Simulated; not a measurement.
{"material": "amorphous Y₈₇Ta₁₃ oxide", "family": "amorphous high-κ oxides", "design": {"base": "Y", "second": "Ta", "second_percent": 13, "third": null, "third_percent": 0, "fourth": null, "fourth_percent": 0, "nitrogen": 0}, "nominal_atomic_percent": {"O": 61.98, "Ta": 4.94, "Y": 33.08}, "method": "One cell of this glass, which learned potentials quenched from the melt and DFT then relaxed. One cell's values scatter about the glass's. Springs kept the hot anions from pairing. So fast a quench leaves more disorder than a real glass has, and the composition may really crystallise or unmix. VASP then calculated the cells in r²SCAN+rVV10 at one k-point, without spin. A cell counts as relaxed if no force is over 0.15 eV/Å. A learned potential proposes how the ions follow a strain or a field, and directions in which it slides are pinned. That can leave one cell's modulus a fifth too high. The moduli are Voigt's averages, an upper bound. Neighbours are counted within 1.32 times the cation's usual distance to its three nearest anions, and their means are over the cations. The mean bond length averages each kind of bond's median. The formation energy is from the elements' crystals and molecules, whose runs had their own cutoff and k-meshes, with no correction. The electrons' responses are plain r²SCAN's. The spectrum is of independent electrons on a finer mesh, with the empty bands raised by HSE06's shift. Tauc's line is fitted where α is 30,000 to 200,000 per cm, and no gap is given where it ends well below the cells' lowest transitions. The index is at 633 nm, from ε∞ in a finite field, with that spectrum's dispersion.", "check_against_measurements": {"summary": "Against measurements on dense films and bulk glasses of oxides and oxynitrides, this method's mean error, and its root-mean-square error in a change, were: density 1% low and 5% (45 cases); Young's modulus 18% low and 21% (29 cases); index 1% high and 3% (34 cases); dielectric constant κ 3% low and 37% (76 cases); Tauc gap 13% low and 23% (31 cases, and 1 with no value). Over amorphous materials of all sorts, they were 1% high and 2% for 50 bond lengths, and 1% high and 13% for 53 coordination numbers. No formation energy or thermal conductivity was compared.", "properties": {"density": {"bar": "met", "least_change_taken_as_resolved": "12%"}, "Young's modulus": {"bar": "missed, with an error in a change of 21% (23% among films), against a bar of 11% and 64% for predicting no change", "least_change_taken_as_resolved": "26%"}, "refractive index": {"bar": "missed, with an error in a change of 4.1% among films, against a bar of 3.5% and 19% for predicting no change", "least_change_taken_as_resolved": "7%"}, "dielectric constant κ": {"bar": "missed, with an error in a change of 37% (45% among films), against a bar of 15% and 90% for predicting no change", "least_change_taken_as_resolved": "57%"}, "Tauc gap": {"bar": "missed, with an error in a change of 23%, against a bar of 9% and 39% for predicting no change", "least_change_taken_as_resolved": "26%"}, "mean bond length": {"bar": "missed, with an error in a change of 2.7% among films, against a bar of 2% and 22% for predicting no change", "least_change_taken_as_resolved": "4%"}, "mean coordination number": {"bar": "missed, with an error in a change of 13% (15% among films), against a bar of 10% and 69% for predicting no change", "least_change_taken_as_resolved": "17%"}}}, "atoms_in_the_cell": {"O": 62, "Ta": 5, "Y": 33}, "density_g_per_cm3": 5.712, "youngs_modulus_gpa": 119.059, "mean_coordination": 6.158, "mean_bond_length_angstrom": 2.26, "formation_energy_ev_per_atom": -3.758, "static_dielectric_constant": 18.402, "refractive_index": 2.015, "tauc_gap_ev": 5.178, "bulk_modulus_gpa": 110.6, "shear_modulus_gpa": 45.078, "electronic_dielectric_constant": 3.937, "hse06_gap_between_levels_at_gamma_ev": 5.08, "failures": [], "structure_from_the_learned_potential": {"cubic_cell_side_angstrom": 11.201, "positions_angstrom": {"O": [[8.747, 9.159, 0.598], [11.193, 3.894, 1.446], [0.597, 10.502, 6.485], [4.2, 11.049, 9.039], [5.744, 4.955, 10.053], [9.209, 6.734, 9.837], [8.151, 3.81, 0.973], [0.512, 6.418, 10.877], [5.563, 7.897, 10.91], [2.862, 5.002, 1.554], [3.099, 9.595, 6.017], [10.708, 2.398, 6.842], [0.808, 6.527, 8.065], [9.304, 5.905, 2.639], [2.682, 7.859, 0.169], [8.992, 10.918, 6.68], [3.802, 6.422, 6.435], [6.092, 6.612, 7.811], [8.055, 2.377, 6.146], [2.508, 2.345, 3.901], [6.364, 10.413, 3.15], [10.9, 2.506, 3.886], [11.139, 8.151, 2.349], [5.052, 3.205, 6.897], [9.623, 11.115, 9.399], [8.398, 3.558, 3.534], [4.184, 0.595, 2.492], [4.44, 3.981, 4.385], [0.265, 3.72, 9.428], [0.625, 9.08, 9.304], [3.18, 8.494, 8.751], [4.954, 1.364, 5.155], [2.645, 9.6, 3.434], [5.811, 10.331, 6.34], [1.45, 0.827, 9.261], [0.017, 5.297, 4.72], [6.886, 5.413, 4.341], [3.154, 3.202, 9.36], [8.549, 3.568, 9.148], [0.424, 10.751, 3.857], [6.915, 1.22, 9.089], [6.237, 2.225, 2.887], [7.486, 6.548, 1.036], [8.422, 8.569, 3.347], [7.899, 0.892, 1.004], [5.855, 7.978, 5.125], [10.947, 0.531, 1.332], [8.918, 0.171, 3.855], [2.354, 3.952, 6.456], [0.675, 7.974, 5.244], [2.978, 5.866, 9.732], [7.671, 8.977, 8.854], [5.281, 1.976, 0.442], [4.604, 7.546, 2.333], [8.934, 8.198, 6.024], [2.442, 6.223, 3.908], [9.14, 5.393, 6.71], [2.901, 1.262, 6.787], [5.849, 10.367, 0.515], [5.662, 4.85, 1.992], [2.402, 2.366, 1.028], [2.393, 10.769, 0.34]], "Ta": [[7.609, 4.99, 2.35], [1.659, 7.297, 9.613], [6.132, 0.69, 1.811], [1.442, 9.607, 5.005], [3.503, 2.663, 5.542]], "Y": [[1.527, 4.234, 11.082], [5.392, 0.933, 7.481], [10.046, 7.232, 4.164], [7.09, 6.948, 9.747], [4.686, 6.244, 4.156], [4.198, 3.103, 2.248], [9.715, 3.799, 5.344], [4.493, 6.09, 0.448], [8.889, 1.696, 8.052], [9.758, 7.069, 0.743], [4.566, 10.513, 4.368], [9.767, 10.1, 2.359], [6.932, 3.137, 10.478], [7.683, 10.587, 10.343], [3.409, 1.417, 10.521], [1.912, 0.566, 2.27], [7.449, 6.594, 6.131], [4.807, 8.312, 7.058], [10.036, 5.134, 8.713], [0.259, 10.884, 10.585], [4.377, 4.889, 8.229], [6.638, 8.501, 1.804], [9.637, 9.274, 7.932], [10.408, 0.765, 5.287], [2.202, 7.648, 2.276], [2.267, 10.441, 7.996], [1.387, 2.621, 8.013], [4.047, 9.429, 10.7], [6.538, 3.083, 4.855], [9.652, 2.393, 2.015], [7.715, 9.897, 5.086], [1.688, 6.076, 6.019], [1.161, 4.16, 3.201]]}}, "structure_relaxed_by_dft": {"cubic_cell_side_angstrom": 11.198, "positions_angstrom": {"O": [[8.756, 9.157, 0.582], [11.186, 3.891, 1.451], [0.585, 10.495, 6.504], [4.203, 11.033, 9.042], [5.745, 4.957, 10.055], [9.209, 6.737, 9.816], [8.152, 3.81, 0.975], [0.514, 6.416, 10.886], [5.565, 7.893, 10.903], [2.865, 4.994, 1.566], [3.099, 9.592, 6.025], [10.708, 2.419, 6.845], [0.814, 6.522, 8.059], [9.307, 5.911, 2.636], [2.693, 7.838, 0.166], [8.986, 10.922, 6.675], [3.814, 6.42, 6.419], [6.083, 6.604, 7.81], [8.058, 2.366, 6.143], [2.512, 2.327, 3.906], [6.37, 10.421, 3.145], [10.904, 2.504, 3.886], [11.133, 8.152, 2.338], [5.048, 3.199, 6.894], [9.618, 11.11, 9.389], [8.398, 3.559, 3.535], [4.183, 0.594, 2.474], [4.44, 3.98, 4.387], [0.282, 3.728, 9.424], [0.63, 9.068, 9.311], [3.177, 8.475, 8.753], [4.961, 1.357, 5.154], [2.638, 9.609, 3.436], [5.807, 10.326, 6.339], [1.447, 0.826, 9.272], [0.017, 5.295, 4.721], [6.898, 5.424, 4.33], [3.174, 3.182, 9.348], [8.551, 3.572, 9.141], [0.411, 10.744, 3.861], [6.914, 1.223, 9.087], [6.238, 2.229, 2.886], [7.485, 6.552, 1.04], [8.416, 8.569, 3.342], [7.893, 0.899, 0.986], [5.855, 7.981, 5.117], [10.944, 0.53, 1.337], [8.913, 0.183, 3.846], [2.355, 3.955, 6.459], [0.669, 7.97, 5.238], [2.973, 5.842, 9.733], [7.658, 8.973, 8.834], [5.277, 1.986, 0.44], [4.599, 7.568, 2.33], [8.93, 8.204, 6.02], [2.442, 6.229, 3.9], [9.127, 5.399, 6.703], [2.901, 1.251, 6.797], [5.845, 10.364, 0.51], [5.656, 4.866, 2.002], [2.396, 2.363, 1.028], [2.379, 10.748, 0.343]], "Ta": [[7.608, 4.993, 2.353], [1.664, 7.293, 9.615], [6.125, 0.696, 1.799], [1.436, 9.608, 5.02], [3.504, 2.656, 5.55]], "Y": [[1.53, 4.236, 11.086], [5.39, 0.934, 7.48], [10.038, 7.226, 4.168], [7.086, 6.937, 9.744], [4.685, 6.24, 4.145], [4.197, 3.107, 2.255], [9.714, 3.799, 5.348], [4.484, 6.089, 0.441], [8.89, 1.693, 8.054], [9.761, 7.064, 0.737], [4.563, 10.505, 4.358], [9.761, 10.096, 2.355], [6.935, 3.137, 10.477], [7.672, 10.584, 10.326], [3.403, 1.411, 10.525], [1.9, 0.564, 2.274], [7.44, 6.603, 6.132], [4.814, 8.316, 7.064], [10.042, 5.133, 8.704], [0.243, 10.875, 10.59], [4.371, 4.887, 8.222], [6.633, 8.501, 1.804], [9.637, 9.27, 7.926], [10.401, 0.772, 5.287], [2.203, 7.663, 2.278], [2.264, 10.437, 8.006], [1.393, 2.617, 8.017], [4.047, 9.425, 10.704], [6.539, 3.081, 4.854], [9.643, 2.382, 2.021], [7.711, 9.904, 5.087], [1.698, 6.079, 6.012], [1.156, 4.154, 3.206]]}}, "run_times": ["melt and quench on the learned potential PET-MAD-S 1.6 (with VASP's single points, to correct its pressure), 6 runs (100 atoms): 6,618 to 16,768 s each on 4 vCPUs (AMD EPYC).", "r²SCAN+rVV10 relaxation in VASP, 6 runs (100 atoms): 315 to 914 s each on 16 vCPUs (AMD EPYC, Intel Xeon).", "r²SCAN response to a field in VASP, 4 runs (100 atoms): 2,042 to 2,725 s each on 16 vCPUs (AMD EPYC, Intel Xeon).", "r²SCAN+rVV10 force constants in VASP, 4 runs (100 atoms): 308 to 1,225 s each on 16 vCPUs (AMD EPYC, Intel Xeon).", "r²SCAN+rVV10 elastic constants in VASP, 6 runs (100 atoms): 668 to 1,486 s each on 16 vCPUs (AMD EPYC, Intel Xeon).", "HSE06 levels in VASP, 4 runs (100 atoms): 251 to 461 s each on 16 vCPUs (AMD EPYC).", "r²SCAN optical spectrum in VASP, 4 runs (100 atoms): 594 to 2,013 s each on 16 vCPUs (AMD EPYC, Intel Xeon)."]}